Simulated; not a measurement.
{"material": "amorphous SiO₂/largely crystalline HfO₂ with an oxide layer of 50% Ge and 50% Lu, at 10.9×10¹⁴ cations/cm²", "family": "thinner and thicker dipole layers between amorphous silica and largely crystalline hafnia", "design": {"dopant": "Ge", "codopant": "Lu", "share": 50, "cations": 12}, "added_cations_1e14_per_cm2": {"Ge": 5.44, "Lu": 5.44}, "method": "Learned potentials made this structure. NEP89 quenched the two films, and PET-MAD relaxed them, and then, with every mass set to 25 u, melted the middle of the stack at 5000 K, held it at 3200 K for 4.5 ps, cooled it to 1400 K in 9 ps and then to 100 K, and relaxed it. r²SCAN at 500 eV (PAW, Γ point, dipole correction) then relaxed it for up to 12 steps, towards 0.12 eV/Å. Atoms tagged 0 stayed where the potentials put them, and those tagged 2 moved as one body. The undoped stacks' and crystalline oxides' values were calculated beforehand in the DFT code, with the same PAW files. A threshold shift is the vacuum step of a blank, which is the same stack with a layer of HfO₂, less this stack's. The blank's layer has as many cations as this one. What HSE06 adds to the blank is taken from a blank with eight. No cell was tested for whether bonds still join the silica to the hafnia.", "check_against_measurements": "At this dose the method failed its check. With La, Al and Y, mean shifts from the blank were 0.37 V off, where predicting no shift gives 0.29, though the three came out in the measured order. From the stack with no layer, which wasn't the check's zero, they were 0.20 V off. The measured values were interpolated or scaled from other doses, and the other elements and quantities are unchecked at this one. No measured shift was compared for Ge. No measured shift was compared for Lu.", "limits": "There is no silicon channel, gate metal or fixed charge, and the layer was put at the interface by hand. The potentials have no explicit long-range electrostatics. PET-MAD's energies favour large dipoles more than r²SCAN's do, so it probably exaggerates differences between layers. The slab's free faces can set its gap. The melt's height is fixed by an assumed volume for each oxide, which the added thickness mostly repeats.", "note": "This is one small glass. Its step scatters from glass to glass by 0.6 to 1.2 V, depending on the layer, so only the mean of many is a prediction. A state's shares are as the DFT code divides it among the atoms, and another division would give other shares.", "zero_of_the_shifts": "The blank only adds HfO₂ to HfO₂, which should shift nothing, yet its vacuum step lies 0.41 ± 0.05 V from that of the stack with no layer, for an unknown cause. So the zero of these shifts is unsure by about that much, and those from the blank were mostly more negative than the measured ones. This layer's mean shift is negative from the blank and positive from the stack with no layer, so the calculation doesn't show which way it moves a threshold.", "threshold_shift_of_all_cells_V": {"mean": -0.181, "standard_error": 0.082, "cells": 127, "mean_from_the_stack_with_no_layer": 0.219}, "r2SCAN": {"vacuum_step_hafnia_less_silica_eV": -2.103, "slab_gap_eV": 3.939, "highest_filled_state_shares": {"Si": 0.02, "O": 0.88, "Hf": 0.0, "Ge": 0.0, "Lu": 0.09}, "lowest_empty_state_shares": {"Si": 0.04, "O": 0.6, "Hf": 0.09, "Ge": 0.24, "Lu": 0.04}, "threshold_shift_V": 0.174, "largest_force_left_eV_per_angstrom": 0.324, "dopants": {"Ge": {"effective_coordination_number": 3.87, "oxygen_bond_angstrom": 1.754, "share_of_its_oxygens_on_Si": 0.42, "share_of_its_oxygens_on_Hf": 0.11}, "Lu": {"effective_coordination_number": 4.75, "oxygen_bond_angstrom": 2.161, "share_of_its_oxygens_on_Si": 0.41, "share_of_its_oxygens_on_Hf": 0.48}}, "Si_O_Si_bridges": 38, "oxygens_on_one_Si": 20, "O_O_bonds": 0}, "structure_from_the_learned_potentials": {"cell_angstrom": [10.5, 10.5, 31.0], "elements": "Si Si O O Si O O Si O Si Si Si O O O O Si Si O O O O Si O O O O O Si O Si O O O O O Si O Si O Si O O O O O O O O O Si O Si Si Si Si O Si O O O O O Si Si O O O O O O Si O Hf O Hf O O O O O O O O O Hf O Hf Hf O O O O O O Hf Hf O Hf Hf O O O O O O Hf Hf O Hf Hf Hf O O Hf O Hf O O Hf O Hf O O Hf Hf O Hf O O O O O O Hf O O O O Hf O Hf O O O Ge Ge O O O O Ge O O O O Ge Lu Ge Lu Lu O O O O O O O Lu O O O Ge Lu Lu O O", "tags": "011000010001101000101101010110100101011010111000000101110001111011010101222121111121211212211212111121122221112122212222222212112221112211221111111111111111111111111111111111111", "positions_angstrom": [[4.136, 7.156, 6.65], [6.16, 1.556, 11.393], [7.61, 2.073, 10.957], [8.192, 3.64, 8.969], [0.783, 10.255, 6.302], [3.46, 0.611, 9.335], [5.888, 6.121, 8.869], [2.504, 7.464, 10.785], [10.328, 5.417, 8.247], [1.398, 2.364, 6.796], [1.23, 7.497, 6.222], [7.122, 5.416, 11.848], [7.566, 6.962, 11.438], [1.045, 3.868, 6.372], [3.318, 4.171, 11.405], [9.166, 0.664, 9.168], [3.33, 0.616, 7.727], [4.938, 7.411, 9.266], [2.86, 8.548, 16.621], [4.761, 0.127, 7.188], [3.204, 2.604, 13.806], [8.43, 4.546, 11.421], [5.347, 4.935, 7.847], [3.061, 0.027, 11.952], [4.253, 4.158, 8.756], [2.237, 5.925, 16.78], [7.31, 9.97, 7.403], [1.501, 6.414, 10.064], [9.054, 7.611, 11.552], [4.71, 5.647, 6.531], [8.568, 3.264, 10.484], [0.608, 2.029, 8.177], [0.932, 1.259, 5.667], [1.028, 0.65, 10.416], [3.703, 7.352, 8.209], [4.164, 7.303, 10.698], [5.804, 9.42, 7.472], [5.832, 4.811, 11.033], [4.446, 2.64, 18.012], [8.168, 1.87, 7.022], [10.496, 1.506, 9.577], [9.794, 10.191, 6.899], [6.032, 10.477, 11.397], [5.057, 2.375, 10.538], [2.277, 7.439, 12.403], [0.265, 6.257, 5.778], [1.03, 7.616, 7.851], [5.348, 8.243, 6.404], [2.071, 10.156, 7.321], [5.714, 8.797, 8.975], [7.937, 3.423, 7.395], [10.094, 2.754, 10.51], [8.584, 0.428, 7.646], [2.479, 10.459, 10.487], [4.6, 3.918, 10.417], [1.701, 7.423, 16.423], [6.418, 3.913, 7.218], [10.377, 4.962, 6.685], [2.784, 7.264, 5.794], [2.181, 8.896, 10.136], [8.905, 9.11, 12.282], [2.225, 5.431, 19.351], [6.079, 2.567, 18.122], [0.256, 6.779, 9.016], [2.497, 4.791, 17.866], [10.01, 6.812, 12.596], [2.973, 2.084, 7.098], [9.675, 7.546, 10.003], [0.846, 8.879, 5.451], [4.258, 2.361, 19.625], [8.918, 4.305, 6.44], [7.043, 6.908, 17.22], [3.476, 0.232, 25.485], [10.096, 7.23, 24.021], [5.962, 1.981, 23.721], [8.562, 5.382, 21.241], [5.96, 5.48, 23.728], [2.069, 7.129, 21.327], [8.246, 0.115, 17.913], [3.615, 1.664, 17.001], [4.986, 5.48, 20.122], [9.846, 3.788, 21.838], [0.711, 8.978, 23.729], [2.14, 3.796, 21.506], [0.708, 5.481, 23.734], [0.623, 7.299, 19.933], [9.47, 0.193, 21.789], [2.183, 1.981, 25.113], [6.667, 0.33, 18.97], [8.725, 3.729, 25.49], [8.685, 1.986, 23.526], [1.809, 0.181, 21.79], [7.725, 4.342, 19.511], [3.438, 1.988, 23.529], [7.352, 7.056, 21.491], [10.096, 3.73, 24.018], [0.488, 0.282, 20.205], [1.851, 1.723, 19.853], [3.166, 1.907, 21.422], [8.541, 2.176, 21.484], [5.961, 8.979, 23.726], [4.087, 0.16, 14.79], [9.779, 1.96, 19.93], [3.437, 8.978, 23.532], [3.474, 3.73, 25.488], [8.683, 5.479, 23.533], [2.182, 5.479, 25.118], [3.159, 9.049, 21.439], [7.049, 6.916, 18.812], [8.537, 8.783, 21.423], [2.182, 8.979, 25.116], [9.546, 9.32, 17.113], [8.725, 0.233, 25.48], [8.723, 7.23, 25.491], [7.431, 8.979, 25.114], [9.902, 7.255, 21.762], [10.099, 0.231, 24.013], [6.283, 3.729, 25.539], [3.433, 5.479, 23.531], [7.433, 1.981, 25.11], [3.473, 7.229, 25.486], [4.849, 0.231, 24.015], [6.286, 0.232, 25.539], [1.033, 3.729, 25.545], [3.339, 5.441, 21.38], [7.431, 5.479, 25.116], [6.869, 1.662, 20.503], [6.002, 3.612, 20.31], [1.036, 0.231, 25.539], [1.033, 7.232, 25.549], [6.283, 7.231, 25.542], [9.617, 2.686, 16.932], [1.806, 9.175, 19.734], [6.928, 9.334, 20.301], [4.845, 3.73, 24.014], [8.685, 8.976, 23.531], [4.601, 3.622, 21.887], [1.086, 7.319, 14.927], [0.711, 1.982, 23.726], [4.846, 7.228, 24.015], [5.241, 10.236, 17.763], [5.765, 7.449, 20.218], [4.542, 7.317, 21.92], [9.768, 8.922, 19.76], [5.234, 8.107, 14.053], [3.127, 1.55, 15.162], [7.17, 1.661, 14.182], [6.905, 5.36, 13.408], [3.887, 5.241, 14.175], [9.684, 9.673, 15.181], [3.99, 4.167, 17.657], [2.99, 4.231, 13.146], [4.266, 8.741, 19.728], [1.421, 1.55, 15.547], [1.334, 4.845, 13.301], [1.456, 3.496, 17.823], [8.721, 10.024, 13.762], [4.727, 9.742, 12.798], [1.067, 6.57, 13.331], [0.666, 3.669, 20.008], [3.122, 9.901, 18.157], [4.393, 0.238, 21.806], [0.517, 7.815, 17.548], [0.669, 0.369, 17.879], [6.944, 2.583, 15.568], [7.286, 3.835, 21.874], [10.068, 5.6, 19.809], [6.994, 10.278, 14.445], [5.485, 9.268, 15.791], [5.578, 7.333, 16.654], [5.955, 2.014, 12.988], [7.298, 5.496, 16.487], [0.647, 1.989, 17.052], [5.592, 6.145, 14.728], [7.798, 3.598, 17.212], [8.063, 8.084, 16.73], [8.774, 1.272, 13.499]]}, "structure_after_r2SCAN": {"cell_angstrom": [10.5, 10.5, 31.0], "elements": "Si Si O O Si O O Si O Si Si Si O O O O Si Si O O O O Si O O O O O Si O Si O O O O O Si O Si O Si O O O O O O O O O Si O Si Si Si Si O Si O O O O O Si Si O O O O O O Si O Hf O Hf O O O O O O O O O Hf O Hf Hf O O O O O O Hf Hf O Hf Hf O O O O O O Hf Hf O Hf Hf Hf O O Hf O Hf O O Hf O Hf O O Hf Hf O Hf O O O O O O Hf O O O O Hf O Hf O O O Ge Ge O O O O Ge O O O O Ge Lu Ge Lu Lu O O O O O O O Lu O O O Ge Lu Lu O O", "tags": "011000010001101000101101010110100101011010111000000101110001111011010101222121111121211212211212111121122221112122212222222212112221112211221111111111111111111111111111111111111", "positions_angstrom": [[4.136, 7.156, 6.65], [6.086, 1.436, 11.299], [7.529, 1.854, 10.722], [8.192, 3.64, 8.969], [0.783, 10.255, 6.302], [3.46, 0.611, 9.335], [5.888, 6.121, 8.869], [2.47, 7.49, 10.745], [10.328, 5.417, 8.247], [1.398, 2.364, 6.796], [1.23, 7.497, 6.222], [7.001, 5.298, 11.874], [7.492, 6.81, 11.369], [1.045, 3.868, 6.372], [3.197, 4.05, 11.257], [9.166, 0.664, 9.168], [3.33, 0.616, 7.727], [4.938, 7.411, 9.266], [2.665, 8.356, 16.225], [4.761, 0.127, 7.188], [3.42, 2.611, 13.737], [8.229, 4.3, 11.524], [5.347, 4.935, 7.847], [3.08, -0.051, 11.967], [4.253, 4.158, 8.756], [2.121, 5.757, 16.306], [7.31, 9.97, 7.403], [1.496, 6.41, 10.052], [8.977, 7.474, 11.418], [4.71, 5.647, 6.531], [8.473, 3.128, 10.466], [0.608, 2.029, 8.177], [0.932, 1.259, 5.667], [1.048, 0.693, 10.439], [3.703, 7.352, 8.209], [4.165, 7.419, 10.725], [5.804, 9.42, 7.472], [5.69, 4.777, 11.048], [4.344, 2.498, 17.486], [8.168, 1.87, 7.022], [10.494, 1.508, 9.577], [9.794, 10.191, 6.899], [5.906, 10.361, 11.437], [5.006, 2.297, 10.462], [2.212, 7.386, 12.349], [0.265, 6.257, 5.778], [1.03, 7.616, 7.851], [5.348, 8.243, 6.404], [2.071, 10.156, 7.321], [5.714, 8.797, 8.975], [7.937, 3.423, 7.395], [10.029, 2.718, 10.53], [8.584, 0.428, 7.646], [2.482, 10.476, 10.496], [4.543, 3.832, 10.372], [1.522, 7.245, 16.067], [6.418, 3.913, 7.218], [10.377, 4.962, 6.685], [2.784, 7.264, 5.794], [2.136, 8.918, 10.115], [8.931, 8.974, 12.104], [2.207, 5.107, 18.818], [5.968, 2.43, 17.718], [0.256, 6.779, 9.016], [2.432, 4.563, 17.302], [9.933, 6.561, 12.342], [2.973, 2.084, 7.098], [9.6, 7.513, 9.892], [0.846, 8.879, 5.451], [4.047, 2.332, 19.089], [8.918, 4.305, 6.44], [7.194, 6.697, 17.179], [3.236, 0.187, 24.899], [9.856, 7.185, 23.436], [5.722, 1.936, 23.136], [8.31, 5.406, 20.593], [5.719, 5.435, 23.143], [1.882, 7.004, 20.711], [8.002, 0.046, 17.357], [3.498, 1.474, 16.562], [4.902, 5.382, 19.53], [9.636, 3.797, 21.254], [0.47, 8.933, 23.143], [1.927, 3.716, 21.021], [0.468, 5.436, 23.149], [0.395, 7.262, 19.402], [9.248, 0.157, 21.219], [1.943, 1.936, 24.528], [6.494, 0.346, 18.52], [8.484, 3.684, 24.904], [8.445, 1.941, 22.94], [1.604, 0.125, 21.273], [7.747, 3.912, 19.075], [3.198, 1.942, 22.944], [7.062, 7.078, 21.118], [9.855, 3.685, 23.432], [0.304, 0.234, 19.705], [1.652, 1.669, 19.325], [2.952, 1.835, 20.868], [8.346, 2.224, 20.88], [5.72, 8.934, 23.14], [4.274, -0.113, 14.514], [9.58, 1.888, 19.325], [3.196, 8.933, 22.947], [3.234, 3.685, 24.902], [8.442, 5.434, 22.947], [1.942, 5.434, 24.532], [2.972, 8.962, 20.857], [7.463, 6.582, 18.777], [8.279, 8.734, 20.863], [1.941, 8.934, 24.531], [9.48, 9.27, 16.851], [8.484, 0.188, 24.894], [8.483, 7.185, 24.906], [7.19, 8.934, 24.528], [9.653, 7.227, 21.149], [9.858, 0.186, 23.427], [6.043, 3.684, 24.953], [3.193, 5.434, 22.946], [7.192, 1.936, 24.524], [3.233, 7.184, 24.9], [4.608, 0.186, 23.429], [6.045, 0.187, 24.953], [0.793, 3.684, 24.959], [3.157, 5.326, 20.773], [7.19, 5.434, 24.53], [6.612, 1.554, 20.147], [5.811, 3.512, 19.795], [0.795, 0.186, 24.954], [0.793, 7.187, 24.963], [6.042, 7.186, 24.956], [9.616, 2.481, 16.172], [1.612, 9.127, 19.229], [6.724, 9.213, 19.67], [4.605, 3.685, 23.428], [8.444, 8.931, 22.945], [4.391, 3.561, 21.314], [0.762, 7.161, 14.657], [0.47, 1.937, 23.14], [4.605, 7.183, 23.43], [5.095, 10.185, 17.384], [5.594, 7.345, 19.622], [4.353, 7.243, 21.301], [9.552, 8.926, 19.16], [5.367, 7.872, 14.153], [3.199, 1.226, 14.715], [7.242, 1.562, 13.946], [6.774, 5.318, 13.436], [3.788, 5.316, 13.895], [9.733, 9.56, 14.937], [3.947, 4.011, 17.001], [2.959, 4.139, 12.995], [4.063, 8.616, 19.168], [1.458, 1.12, 14.986], [1.272, 4.667, 13.15], [1.39, 3.291, 17.2], [8.819, 9.971, 13.518], [4.642, 9.229, 12.598], [0.965, 6.382, 13.117], [0.504, 3.605, 19.465], [2.97, 9.804, 17.624], [4.187, 0.16, 21.215], [0.371, 7.612, 17.219], [0.541, 0.254, 17.381], [6.855, 2.405, 15.349], [7.043, 3.889, 21.349], [9.964, 5.522, 19.226], [7.134, 10.191, 14.208], [5.899, 9.128, 15.676], [5.649, 7.243, 17.023], [6.056, 2.074, 12.816], [7.28, 5.317, 16.356], [0.638, 1.794, 16.392], [5.464, 5.902, 14.851], [7.877, 3.345, 16.882], [8.012, 7.929, 16.482], [8.862, 1.218, 13.258]]}, "run_times": ["melt and quench of 2 cells with the learned potential PET-MAD, 64 runs (177 atoms): 4,263 to 6,006 s each on 4 vCPUs (AMD EPYC).", "r²SCAN relaxation, 127 runs (177 atoms): 154 to 1,325 s each on 16 vCPUs (AMD EPYC, Intel Xeon).", "HSE06 single point, 4 runs (177 atoms): 616 to 988 s each on 16 vCPUs (AMD EPYC, Intel Xeon).", "r²SCAN relaxation (177 atoms): 655 s on 16 vCPUs (Intel Xeon)."]}